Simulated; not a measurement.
{"step": "Ru(dmbd)(CO)3* → Ru(dmbd)(CO)2* + CO*", "covered_by": "NH*, 10 in the cell, or 5.9 a nm²", "abbreviations": {"dmbd": "2,3-dimethylbutadiene, C6H10"}, "face": "Ru(10-15)", "about": "Part of a network of reactions for the thermal atomic layer deposition of Ru on itself. The slab was cut from the crystal at rev-vdW-DF2's lattice (a = 2.711, c = 4.276 Å), and is 7.2 Å thick, with its lowest 50% of atoms held. It has narrow (0001) terraces, between steps of both close-packed sorts. In rev-vdW-DF2's tests of this slab with Cl, CO and an adatom, a finer k-mesh than the energies' moved an energy of adsorption by up to 0.01 eV (0.6%), a wider cell (where the site was the same) by 0.01 eV (0.6%), and more held layers by 0.13 eV (7.0%), where the percentages are of those energies' mean size.", "method": "Plane-wave PAW DFT in our DFT code. rev-vdW-DF2 made the structures and vibrations, from starts that learned potentials proposed, and r²SCAN+rVV10, optB88-vdW and RPBE are single points on those structures. optB88-vdW is close kin to rev-vdW-DF2, so their agreement shows little. RPBE has no dispersion, so it binds large fragments too weakly, to the slab and to each other. A star marks what is adsorbed. Energies are electronic, with no zero-point energy unless they say so. PET-MAD ran with D3 dispersion. The slab is Ru100, with its lowest 50 atoms held, in a cell of 1.69 nm² by 27.5 Å, with a dipole correction. Its k-mesh is 2×2 shifted for structures and 2×2 shifted for energies, which are extrapolated from a Gaussian smearing of 0.2 eV. Each energy had a search for lower electronic states. rev-vdW-DF2's also tested for a magnet, and the other methods have spin only where it found one. In a bond or a structure the slab's atoms are marked (s) and the layer's (l), and z is from the slab's highest atom under the layer alone. Atoms count as bonded within 1.22 times the sum of their covalent radii plus 0.1 Å, and hollows of different stacking aren't told apart. Wavenumbers are with the slab held still, so by the reduced mass the stretch of a bond to one of its atoms is too low, by up to about half where that atom is much the lighter. The layer is held still too, so the stretch of a heavy atom's bond to one of its light atoms can be several times too low. The layer's copies are spectators, and whatever the equation names is added to them. Every structure has that same count, which stay whole on the slab but are arranged anew, and its energy is taken against the layer alone, as its own search arranged it, which needn't be the lowest way. What is added can squeeze the spectators into the rest of a small cell, which can cost more than on a wide face at this coverage. Only a metal atom that is added, bare or in a complex, may bond to spectators, and not if one of its ligands is their like. Any other bond to one counts as another species, and so as another step. Whether such a layer would form, or last at a process's temperature, isn't tested here. Each reactant and product is at its lowest found, in a cell of its own with the whole layer. But Ru(dmbd)(CO)3* was sought by landing the free molecule, so a lower form may lie behind a barrier. A path may pass through such a form, and the values still count from the given one.", "the_layer_alone_in_rev-vdW-DF2": {"copies_by_their_bonds": {"N to 3 Ru": 8, "N to 4 Ru": 2}}, "search": "The learned potential PET-MAD began 18 scans and 40 guesses with the bonds half made, tried tops in 64 further arrangements of the spectators, and refined the lowest. A further search put DFT's top on the clean face among the spectators. Another search began from a low pose of Ru(dmbd)(CO)3* that DFT had relaxed, and DFT also tried pulling that apart. DFT tried only the lowest few paths, and a lower one may exist. Moves between sites, of the spectators too, are taken to be faster than the step.", "known_errors": ["Against 15 barriers of small molecules on Ru, Rh, Ir and NiAl, derived from measurements (three are those of functionals that match molecular beams, one of them RPBE), the mean absolute error was 0.41 eV (46% of the mean size) in rev-vdW-DF2, 0.50 (55%) in r²SCAN+rVV10, 0.35 (39%) in optB88-vdW and 0.16 (18%) in RPBE. On average rev-vdW-DF2 put the 7 from the gas 0.56 eV (77%) too low, the 5 splittings on the surface 0.29 eV (31%) too low and the 3 recombinations 0.28 eV (22%) too high. In rev-vdW-DF2, 29 differences between them of over 0.2 eV (0.87 on average) were 58% off, and 86% had the right sign. So rev-vdW-DF2 missed our pass mark (0.2 eV and 25%, with differences under 50% off and 85% right in sign). RPBE met it. Trends between faces are barely tested. No measured case had a halogen, a precursor or a large ligand, or was on Mo or a silicide.", "In all 26 whole reactions that were checked against tabulated enthalpies (of metal halides, carbonyls and RuO₄), all four methods put the way from the gaseous precursor to the film too far uphill, by a mean 1.6 to 1.9 eV a molecule (47% to 57% of the mean size). Their spread doesn't show this error, and how it's shared among the steps is unknown.", "That check is of clean faces. Among spectators only two values were checked, water's binding among O on Ru and CO's barrier to burning among O on Rh (with 0.44 of a layer, against the measured 0.5), and the mean absolute error was 0.18 eV (20% of the mean size) in rev-vdW-DF2, 0.33 (37%) in r²SCAN+rVV10, 0.18 (21%) in optB88-vdW and 0.27 (30%) in RPBE. These are too few for a pass.", "A lower arrangement may exist. A fragment that is no step's reactant has seldom had such a start.", "Of 161 random states and tops on covered faces, a search twice as long from another seed found one lower by over 0.1 eV for 29 (18%), by 1.12 eV at most, and only a higher one for 25. It found one for 1 of the 2 that had none.", "In 14 random cases with no spin in the narrower cells, VASP's r²SCAN+rVV10 gave the saddles' heights over their two ends within 0.008 eV of this program's on average (1.0% of their mean size), and 0.04 eV at worst."], "outcome": "On the lowest proposed path DFT found no saddle, and its start relaxed straight to the products. The top is no stationary point: DFT relaxed it with its reacting coordinates held where PET-MAD's path was highest, and with springs on any other bond within the adsorbate that was about to part.", "top_above_the_reactants_eV": {"covered": {"r²SCAN+rVV10": 0.79, "optB88-vdW": 0.7, "RPBE": 0.21}, "clean": {"rev-vdW-DF2": 0.03, "r²SCAN+rVV10": -0.04, "optB88-vdW": 0.09, "RPBE": 0.25}}, "top_above_the_free_molecule_eV": {"covered": {"r²SCAN+rVV10": -2.97, "RPBE": -0.14, "signs": "agree"}, "clean": {"rev-vdW-DF2": -4.82, "r²SCAN+rVV10": -5.64, "optB88-vdW": -4.58, "RPBE": -1.64}}, "entrance": "PET-MAD pressed the molecule through the layer onto the slab and lifted it off in several ways, and DFT relaxed only the highest point of the lowest one or two, with the height of its centre held and springs that keep its bonds from stretching far, which can raise it. A point whose layer then moved by over 0.8 Å is passed over, so the easiest way in may be lower. It lay 4.5 Å from the slab, and at -0.19 eV against the free molecule in rev-vdW-DF2. So no clear barrier over the gas was seen, but the potential may hide one further in.", "rates": {"about": "By transition-state theory, at kT/h over the highest in free energy of the top and the two sides, with no tunnelling, diffusion or count of equivalent paths. Where two fragments meet, a constant is per site, and is to be multiplied by both coverages. The adsorbate's atoms vibrate harmonically on a rigid slab, with imaginary modes and those under 50 cm⁻¹ raised to that, which understates the entropy of what is loosely bound. They leave out the layer's own vibrations and the entropy of its arrangements. The products apart have no energy here, so no rise to them is counted.", "°C": [200, 300, 400], "forward": {"rev-vdW-DF2_zero_point_change_to_the_top_eV": -0.04, "rev-vdW-DF2_prefactor_over_the_top_at_300_°C_per_s": "2.4e+13", "log10_rate_constant_per_s": {"rev-vdW-DF2": [6.1, 7.4, 8.4], "r²SCAN+rVV10": [5.3, 6.7, 7.8], "optB88-vdW": [6.2, 7.5, 8.4], "RPBE": [11.4, 11.8, 12.1], "range": [6.1, 5.1, 4.3], "range_without_RPBE": [0.9, 0.8, 0.6]}}, "from_the_gas": {"about": "Of an ideal gas that is trapped at every collision, and then either leaves or takes this step, on 15 sites a nm². It assumes a free way to where the path begins, which may be a ready hole in the layer, so the real chance may be orders of magnitude lower.", "collisions_per_site_and_s_at_10_Pa": [4900.0, 4500.0, 4100.0], "log10_chance_per_collision_if_the_way_in_is_free": {"rev-vdW-DF2": [0.0, 0.0, 0.0], "r²SCAN+rVV10": [0.0, 0.0, 0.0], "optB88-vdW": [0.0, 0.0, 0.0], "RPBE": [-5.8, -6.0, -6.2], "range": [5.8, 6.0, 6.2], "range_without_RPBE": [0.0, 0.0, 0.0]}}}, "in_rev-vdW-DF2": {"apart": {"Ru(dmbd)(CO)3*": "Ru to 5 Ru; C to 1 Ru (×4); C to 3 Ru; O to 1 Ru"}, "along_the_path": {"top": {"eV_against_the_top_on_the_structures_mesh": 0.0, "parting_Ru1–C18_Å": 2.35, "bonded": "Ru to 2 Ru; C to 1 Ru (×3); O to 1 Ru (×2)"}, "after": {"eV_against_the_top_on_the_structures_mesh": -0.28, "parting_Ru1–C18_Å": 3.39, "bonded": "Ru to 2 Ru; C to 2 Ru; C to 1 Ru (×2); O to 1 Ru (×2)"}}, "at_the_top": {"bonds_to_the_slab_Å": {"Ru1–Ru(s)": [2.64, 2.69], "C18–Ru(s)": [1.95], "C20–Ru(s)": [1.94], "O21–Ru(s)": [2.38], "C22–Ru(s)": [2.04], "O23–Ru(s)": [2.23]}, "own_bonds_Å": {"Ru1–C2": 2.18, "Ru1–C5": 2.19, "C2–C5": 1.44, "C5–C6": 1.5, "Ru1–C10": 2.21, "C5–C10": 1.44, "Ru1–C11": 2.24, "C10–C11": 1.42, "C10–C14": 1.5, "Ru1–C18": 2.35, "C18–O19": 1.19, "Ru1–C20": 2.06, "C20–O21": 1.23, "Ru1–C22": 2.0, "C22–O23": 1.22}, "bader_charge_e": -1.1, "bader_charges_e": {"Ru1": 0.64, "C2": -0.12, "C5": -0.08, "C6": 0.04, "C10": -0.07, "C11": -0.13, "C14": 0.04, "C18": 0.7, "O19": -1.14, "C20": 0.52, "O21": -1.13, "C22": 0.61, "O23": -1.15}, "work_function_eV": {"the_layer_alone": 3.76, "with_it": 3.65}, "wavenumbers_cm-1": "46i 46 50 71 74 94 115 135 145 157 163 178 192 223 238 259 275 314 329 336 372 377 391 399 423 429 435 461 471 490 495 579 586 714 776 798 895 905 918 976 983 989 1011 1019 1173 1270 1331 1363 1366 1391 1421 1430 1447 1452 1464 1475 1527 1536 1750 2930 2933 2999 3003 3011 3027 3047 3050 3090 3103", "to_the_nearest_spectators_Å": ["H4–H(l) 2.33", "O19–H(l) 2.92", "O21–N(l) 3.08"], "structure_Å": "Ru1 0.00 0.00 2.21; C2 -1.14 -1.32 3.52; H3 -2.15 -0.92 3.60; H4 -1.08 -2.39 3.32; C5 -0.04 -0.76 4.27; C6 1.00 -1.62 4.92; H7 2.01 -1.19 4.83; H8 0.78 -1.71 5.99; H9 1.01 -2.62 4.48; C10 0.01 0.68 4.32; C11 -1.04 1.36 3.65; H12 -0.93 2.44 3.50; H13 -2.08 1.02 3.71; C14 1.13 1.41 5.00; H15 1.14 2.47 4.71; H16 0.99 1.36 6.09; H17 2.12 0.98 4.78; C18 1.00 2.02 1.52; O19 1.73 2.67 2.20; C20 0.95 -1.74 1.64; O21 1.22 -2.87 2.03; C22 -1.57 0.47 1.06; O23 -2.76 0.18 1.09; Ru(s) -0.20 1.58 0.04; Ru(s) 1.08 -0.82 -0.06; Ru(s) 2.38 -3.20 -0.03; Ru(s) -3.46 -0.18 -1.00; H(l) -2.61 -2.65 1.58; H(l) 3.10 4.90 0.92; N(l) 3.98 -3.79 1.00"}}, "notes": ["The two faces' tops are bound in unlike ways, so their difference includes a change of path.", "Where a top lies below the reactants or the products, the barrier is only the rise to the higher of those."], "doubts": ["Some of these results are doubtful; see the notes after them."], "notes_on_the_results": {"doubts": ["In rev-vdW-DF2 3 of 8 starts of Ru(dmbd)(CO)3* didn't stay as they were. The lowest of those became Ru(dmbd)(CO)2* + CO*, 0.38 eV above the given state, which may be short-lived.", "On PET-MAD 18 of 112 starts of Ru(dmbd)(CO)3* on the clean face broke up, so it may split as it lands. Its state is only the lowest that stayed whole.", "Another path has a saddle in rev-vdW-DF2, at +0.24 eV from this top."]}, "run_times": ["a search for a fragment's layers with the learned potential PET-MAD (170 atoms): 4,888 s on 16 vCPUs (AMD EPYC).", "anneals by molecular dynamics, and relaxations with a learned potential, and not DFT (120 atoms): 128 s on one shared H100.", "relaxations with a learned potential, and not DFT (120 atoms): 1 s on one shared H100.", "rev-vdW-DF2 relaxation of a slab in our DFT code, 5 runs (120 atoms): 234 to 548 s each on 16 vCPUs (AMD EPYC, Intel Xeon).", "rev-vdW-DF2 single point on a slab in our DFT code, with a search for lower electronic states, 4 runs (120 to 143 atoms): 82 to 923 s each on 16 vCPUs (AMD EPYC).", "a search for a fragment's poses with the learned potential PET-MAD (123 atoms): 3,363 s on 16 vCPUs (Intel Xeon).", "a search for a step's saddles with the learned potential PET-MAD, 4 runs (123 to 143 atoms): 1,150 to 3,162 s each on 16 vCPUs (AMD EPYC, Intel Xeon).", "a search for a fragment's poses among spectators with the learned potential PET-MAD (143 atoms): 1,354 s on 16 vCPUs (AMD EPYC).", "rev-vdW-DF2 search for a saddle and its ends in our DFT code, with the learned potential PET-MAD choosing the steps, 3 runs (143 atoms): 3,397 to 17,197 s each on 16 vCPUs (AMD EPYC, Intel Xeon).", "r²SCAN+rVV10 single point on a slab in our DFT code, with a search for lower electronic states, 2 runs (120 to 143 atoms): 334 to 381 s each on 16 vCPUs (AMD EPYC).", "optB88-vdW single point on a slab in our DFT code, with a search for lower electronic states, 2 runs (120 to 143 atoms): 61 to 142 s each on 16 vCPUs (AMD EPYC, Intel Xeon).", "RPBE single point on a slab in our DFT code, with a search for lower electronic states, 2 runs (120 to 143 atoms): 97 to 158 s each on 16 vCPUs (AMD EPYC, Intel Xeon).", "rev-vdW-DF2 force constants of an adsorbate by finite differences in our DFT code, 4 runs (143 atoms): 1,428 to 3,998 s each on 16 vCPUs (AMD EPYC, Intel Xeon)."]}